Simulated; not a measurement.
{"formula": "Sr2NbN3", "space_group": "C2/c", "property": "point defect", "of": {"defect": "La on Sr's site", "site": ["Sr", "8f", 0.2301, 0.1157, 0.4227]}, "method": {"name": "r²SCAN supercell at one k-point, searched from several starting structures in PBEsol, corrected for its size, and set against HSE06's band edges", "program": "VASP 6.6.1, with our DFT code for the band edges and the permittivity, and pydefect 0.10.1 for the correction"}, "notes": ["Charges from +1 to −1 were calculated, in a supercell of 72 atoms whose images lie 10.6 Å apart. There, at one mean-value k-point, away from Γ, VASP relaxed twelve defect structures with PBEsol, and then, with r²SCAN, the best at each charge that the defect held. A relaxation stops, often at its first step in the second functional, once it is predicted to gain under 4 meV more in the first or 8 meV in the second, and that gain is counted. One that runs out of steps may have up to 50 meV left. The size correction (after Kumagai and Oba) uses a static permittivity of 13.2 to 16.3 by axis. Of two sites it is on the one that is lowest at a charge of +1, by 0.20 eV in PBEsol. Its other charges were started only there, and on another site its levels may differ.", "The remaining notes are on the crystal's structure and ground state.", "The gap in r²SCAN is typically 20 to 30% too narrow, by our tests."], "caution": "Some of these results are doubtful; see the notes after them.", "values": {"host_band_gap_eV": 3.36, "stable_charges": null, "transition_levels": [{"charges": "+1/0", "above_valence_band_eV": null, "below_conduction_band_eV": null}, {"charges": "0/-1", "above_valence_band_eV": null, "below_conduction_band_eV": null}], "formation_energy_with_fermi_level_at_valence_band_top_eV": {"+1": -2.41, "0": null, "-1": 3.48}, "formation_energy_with_fermi_level_in_mid_gap_eV": -0.73, "growth_for_these_energies": {"favours_the_defect": "most", "chemical_potentials_from_elements_at_0_K_eV": {"La": -0.65, "Sr": -0.07}, "in_equilibrium_with": ["solid LaN from our own calculations", "solid Nb₂N from the Materials Project", "solid La₃Nb₂N₆ from the Materials Project"]}, "unpaired_electrons": {"+1": 0, "0": 1, "-1": 0}}, "structure": {"cell": {"a": 6.022, "b": 11.237, "c": 12.567, "beta": 92.53}, "sites": [["Sr", "8f", 0.2301, 0.1157, 0.4227], ["Sr", "8f", 0.2414, 0.2017, 0.8578], ["Nb", "8f", 0.2333, 0.4987, 0.3368], ["N", "4e", 0, 0.5874, 0.25], ["N", "4e", 0, 0.998, 0.25], ["N", "8f", 0.1669, 0.338, 0.3749], ["N", "8f", 0.2097, 0.0929, 0.0406]], "relaxed_in": "r²SCAN", "starting_structure": "a calculated one from the Materials Project"}, "ground_state": {"method": "r²SCAN", "program": "our DFT code", "energy_above_hull_meV_per_atom": 0, "magnetic_order": "none"}, "notes_on_the_results": {"notes": ["Aligned by the mean electrostatic potential, HSE06's valence-band top lies 0.47 eV below r²SCAN's, and its conduction-band bottom 0.20 eV above r²SCAN's, whose gap is 2.68 eV with the supercell's settings. Unless it is said below, a deep level stays put while those edges move, so its depth changes by that edge's shift.", "The charges' crossing (+1/−1) lies 2.94 eV above the valence-band top.", "At a charge of +1, it has 6 N at 2.46 to 2.81 Å, where Sr had 6 N at 2.59 to 2.85 Å. At a charge of −1, it has 6 N at 2.53 to 2.96 Å, where Sr had 6 N at 2.59 to 2.85 Å. At a charge of 0 the defect has the localised electron. 28% of its orbital is on one Nb, with 25% on another Nb and 10% on one La nearby. The first Nb's 4 bonds to N, of 1.90 to 2.02 Å, lengthen by between 0.00 and 0.06 Å.", "The following capture's numbers are only for information, and aren't settled, since the energy of one of its two charges isn't. At a charge of 0 the defect can capture a hole from the valence-band top, which frees 2.79 eV. The atoms then move, by 1.7 amu^½ Å in mass-weighted distance, and give 0.37 eV to phonons, so the emission peaks at 2.42 eV. Of that relaxation, 0.17 eV is the correction for the cell's size, mostly for the ions' polarisation beyond it. The motion and its forces are only those within the cell. By the forces that set off that motion, the phonons' mean energy is 63 meV, and so the Huang–Rhys factor is 5.8. That makes the band 0.36 eV wide at half its height in the cold, and 0.39 eV at 300 K. The two states' parabolas cross 4.0 eV up, which is the classical barrier to capture without light. Any error in HSE06's gap passes into these energies.", "Where La has a partly filled d or f shell, its levels are less sure, since r²SCAN misplaces such a shell. At a charge of −1 the extra electrons spread widely from each of the search's usual starting structures that settled in PBEsol, whose conduction band lies too low. So four distorted starting structures were relaxed again at a k-point where that band lies 0.16 eV higher. The lowest structure that kept those electrons localised was relaxed in r²SCAN at the usual k-point, and kept them there too.", "At a charge of 0 the electron is loosely trapped. In our tests such ones came out up to 1.1 eV deeper than in HSE06, so that charge's energy and levels aren't settled.", "These numbers aren't settled, and are only for information. The charges that came out stable are +1, 0 and −1. With the Fermi level at the valence-band top, the formation energy came out at 0.38 eV at a charge of 0. A localised carrier's energy is from an orbital of the distorted cell without it, and moves with its band edge from r²SCAN to HSE06. Counted from the valence-band top, the runs put the level (+1/0) at 2.79 eV and the level (0/−1) at 3.10 eV.", "N₂ is taken as no richer than at 1000 K and 1 bar, and all else is at 0 K. With the Fermi level less than 2.41 eV above the valence-band top its energy is below zero, so it would form until it had pushed the Fermi level back.", "Only the nearest neighbours are listed, so longer bonds may be left out. HSE06 often makes so wide a gap too narrow, by a few tenths of an eV or, in the widest, by over 2 eV, so levels may lie further from one edge or both than is given, and one just inside the true gap may be missed. The edges' error also passes into the formation energies of charged states, and of those with a shallow or localised carrier.", "The remaining notes are on the crystal's structure and ground state.", "Learned potentials relaxed some other structures of this formula and put them higher, and DFT didn't calculate them, so one may still be lower."], "on_the_method": {"known_error": "Twenty donors' levels were 0.15 eV from measured ones on average, but the seven deeper than 0.1 eV were 0.4 off and the worst 1.4; formation energies were 0.5 eV off for Schottky and Frenkel pairs, nearly all in halides, and a like calculation of neutral oxygen vacancies was 0.8 eV off."}}, "run_times": {"this_property": ["Our DFT code, r²SCAN single point (24 atoms, 24 k-points): 12 s on 4 vCPUs (AMD EPYC).", "Our DFT code, HSE06 single point with band energies (24 atoms, 24 k-points, bands at 6 k-points): 3.8 min on 16 vCPUs (AMD EPYC).", "Our DFT code, r²SCAN single point with band energies (24 atoms, 50 k-points, bands at 4 k-points): 10 s on 16 vCPUs (AMD EPYC).", "Our DFT code, r²SCAN DFPT Γ-point phonons, permittivity and Born charges with their ground state (24 atoms, 40 k-points, further k-points of its own for the field's response): 2.0 min on 16 vCPUs (AMD EPYC).", "pydefect, finite-size charge corrections, 20 runs: 2 to 5 s each on 4 vCPUs (AMD EPYC), summing to 61 s.", "Its runs, timed or not, include those on the perfect crystal, and any on an element, but not those behind its hull of competing phases."]}}